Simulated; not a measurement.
{"formula": "Sc6In5Sn", "space_group": "Immm", "property": "Bader charges", "method": {"name": "r²SCAN, with Bader's analysis of the density", "program": "our DFT code", "known_error": "In our tests on over 100 crystals, our DFT code's and VASP's mean charges of an element differed by 0.01 e in the median, and by about 0.3 e at most, in perchlorates, where our DFT code's match a calculation with all the electrons."}, "notes": ["A Bader charge is not an oxidation state: in a salt it's usually smaller, and in an alloy it also counts how the atoms share the space.", "Our own script averages the atoms' charges, and gives any maximum of the density on a bond between two like atoms of a non-metal or metalloid to those atoms.", "Electrons between the atoms, as in an electride, count as an atom's unless the density has a maximum there.", "The values leave out spin–orbit coupling.", "The remaining notes are on the crystal's structure and ground state.", "r²SCAN can give a metal moments that are too large, or that the real one lacks, and can choose the wrong order."], "caution": "The crystal's structure or ground state is in some doubt; see the notes after the results.", "values": {"mean_charges_e": {"Sc": 1.24, "In": -1.19, "Sn": -1.45}, "mean_basin_volumes_Å3": {"Sc": 13.9, "In": 30.2, "Sn": 32.9}}, "structure": {"cell": {"a": 4.513, "b": 8.752, "c": 13.543}, "sites": [["Sc", "4g", 0, 0.2535, 0], ["Sc", "8l", 0, 0.248, 0.3338], ["In", "2b", 0, 0.5, 0.5], ["In", "4i", 0, 0, 0.1647], ["In", "4j", 0.5, 0, 0.3279], ["Sn", "2c", 0.5, 0.5, 0]], "relaxed_in": "r²SCAN", "starting_structure": "a calculated one from the Alexandria database"}, "ground_state": {"method": "r²SCAN", "program": "our DFT code", "energy_above_hull_meV_per_atom": 18, "magnetic_order": "antiferromagnetic", "kind_of_order_is_decided_in_this_method": false}, "notes_on_the_results": {"notes": ["The remaining notes are on the crystal's structure and ground state.", "The magnetic order is undecided, since the lowest states are too close to rank with confidence."]}, "run_times": {"this_property": ["Our DFT code, r²SCAN single point with Bader charges (24 atoms, 200 k-points, spin-polarised): 72 s on 16 vCPUs (AMD EPYC)."]}}